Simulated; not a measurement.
{"formula": "La2ScSbO7", "space_group": "Imma", "property": "electronic permittivity and Born charges", "method": {"name": "HSE06 perturbation theory, with the ions held, on the structure from r²SCAN", "program": "dft", "known_error": "In our tests of HSE06 on 19 crystals without moments, the electronic permittivity was typically 2% from the measured one, and at worst 35% too low."}, "notes": ["The indices and the reflectance, at normal incidence, hold well below the gap and above the vibrations, and the polarisability is by Clausius and Mossotti's relation. A single permittivity is a mean over directions, and the single index and the reflectance follow from the mean electronic permittivity. The principal indices are listed lowest first, and the birefringence is their spread.", "Tensors have x along a and y in the plane of a and b, and a Born tensor is that of the atom at its site's listed position, with a row for each direction of the field. An element's sites are numbered in the structure's order.", "The structure's stability wasn't tested in HSE06.", "The values leave out spin–orbit coupling.", "The remaining notes are on the crystal's structure and ground state.", "The gap in r²SCAN is typically 20 to 30% too narrow, by our tests."], "structure": {"cell": {"a": 7.535, "b": 7.59, "c": 10.664}, "sites": [["La", "4a", 0, 0, 0], ["La", "4c", 0.25, 0.25, 0.25], ["Sc", "4d", 0.25, 0.25, 0.75], ["Sb", "4b", 0, 0, 0.5], ["O", "4e", 0, 0.25, 0.1277], ["O", "4e", 0, 0.25, 0.4323], ["O", "4e", 0, 0.25, 0.8407], ["O", "16j", 0.1926, 0.0371, 0.6239]], "relaxed_in": "r²SCAN", "starting_structure": "a guess, made by putting other elements into another crystal's structure, and relaxing or resizing it with learned potentials"}, "values": {"electronic_permittivity": 3.97, "refractive_index": 1.99, "principal_refractive_indices": [1.987, 1.989, 2.001], "birefringence": 0.015, "reflectance_below_the_gap": 0.11, "electronic_polarisability_Å3_per_formula_unit": 18.1, "electronic_permittivity_tensor": [[4.01, 0, 0], [0, 3.95, 0], [0, 0, 3.96]], "born_charges_e": [{"site": "La1", "mean": 4.07, "tensor": [[3.82, 0, 0], [0, 4.44, 0.11], [0, 0.13, 3.94]]}, {"site": "La2", "mean": 4.11, "tensor": [[4.3, 0, 0.34], [0, 3.82, 0], [0.33, 0, 4.22]]}, {"site": "Sc", "mean": 3.94, "tensor": [[3.84, 0, -0.31], [0, 3.99, 0], [-0.57, 0, 3.98]]}, {"site": "Sb", "mean": 4.93, "tensor": [[5.04, 0, 0], [0, 4.94, -0.62], [0, -0.21, 4.81]]}, {"site": "O1", "mean": -2.79, "tensor": [[-2.94, 0, 0], [0, -2.65, 0], [0, 0, -2.78]]}, {"site": "O2", "mean": -2.31, "tensor": [[-1.76, 0, 0], [0, -3.12, 0], [0, 0, -2.06]]}, {"site": "O3", "mean": -2.65, "tensor": [[-3.1, 0, 0], [0, -2.32, 0], [0, 0, -2.54]]}, {"site": "O4", "mean": -2.32, "tensor": [[-2.3, -0.08, -0.4], [-0.11, -2.27, -0.22], [-0.38, -0.24, -2.4]]}]}, "ground_state": {"method": "r²SCAN", "program": "dft", "energy_above_hull_meV_per_atom": 0, "magnetic_order": "none"}, "run_times": {"this_property": ["HSE06 single point (22 atoms, 2×2×2 k-mesh): 13 s on 16 vCPUs (AMD EPYC).", "HSE06 DFPT permittivity and Born charges with their ground state (22 atoms, 2×2×2 k-mesh, further k-points of its own for the field's response): 52 s on 16 vCPUs (AMD EPYC).", "Together these used 17 vCPU-minutes."]}}